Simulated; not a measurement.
{"formula": "La8CuSn2", "space_group": "C2/m", "property": "electric field gradients and quadrupole couplings", "method": {"name": "r²SCAN", "program": "dft", "known_error": "In our tests on 74 crystals, 83 quadrupole couplings of various elements lay typically 10% from the measured ones, and within 25% four times in five, though small ones can be far off."}, "notes": ["The gradients are for atoms at rest. Vzz is the tensor's principal value of largest size. A coupling is the size of eQVzz/h, for the isotope's tabulated quadrupole moment Q (Stone, IAEA, INDC(NDS)-0833, 2021). A site's number counts its element's sites in the structure's order.", "Spin–orbit coupling is left out, which can move the gradients at and beside Sn. In our tests it moved some heavy elements' by next to nothing, and Bi's in Bi₂Se₃ by over half."], "caution": "Some of these results are doubtful; see the notes after them.", "structure": {"cell": {"a": 20.18, "b": 5.293, "c": 6.981, "beta": 107.91}, "sites": [["La", "4i", 0.0884, 0, 0.454], ["La", "4i", 0.1512, 0, 0.9875], ["La", "4i", 0.2821, 0, 0.7004], ["La", "4i", 0.4883, 0, 0.2088], ["Cu", "2a", 0, 0, 0], ["Sn", "4i", 0.3257, 0, 0.272]], "relaxed_in": "r²SCAN", "starting_structure": "a calculated one from the Alexandria database"}, "values": {"sites": {"La1": {"Vzz_1e21_V_per_m2": 3.28, "asymmetry": 0.81, "isotope": "139La", "quadrupole_coupling_size_MHz": 16.3, "highest_NQR_line_MHz": 3.25}, "La2": {"Vzz_1e21_V_per_m2": -13.4, "asymmetry": 0.36, "isotope": "139La", "quadrupole_coupling_size_MHz": 66.7, "highest_NQR_line_MHz": 14.1}, "La3": {"Vzz_1e21_V_per_m2": -11.6, "asymmetry": 0.11, "isotope": "139La", "quadrupole_coupling_size_MHz": 57.7, "highest_NQR_line_MHz": 12.3}, "La4": {"Vzz_1e21_V_per_m2": -10.6, "asymmetry": 0.93, "isotope": "139La", "quadrupole_coupling_size_MHz": 52.7, "highest_NQR_line_MHz": 10.2}, "Cu": {"Vzz_1e21_V_per_m2": -0.59, "asymmetry": 0.01, "Vzz_axis": "at 84° to its shortest bond (to La)", "isotope": "63Cu", "quadrupole_coupling_size_MHz": 3.13, "highest_NQR_line_MHz": 1.57}, "Sn": {"Vzz_1e21_V_per_m2": 5.6, "asymmetry": 0.79}}}, "ground_state": {"method": "r²SCAN", "program": "dft", "energy_above_hull_meV_per_atom": 32, "magnetic_order": "none"}, "notes_on_the_results": {"notes": ["At Cu, a coarser mesh of k-points changes the gradient by 5%.", "By Löwdin's projections, Cu's d orbitals hold 9.67 electrons, and dxy + dx²−y² − (dxz + dyz)/2 − dz² is 0.00, with z along the axis of Vzz. These counts move charge from anions to cations, so they compare only between sites with like neighbours, and to about 0.03 electron. A positive imbalance makes Vzz more positive, but uneven p orbitals, which aren't counted, often outweigh it.", "At La1, La2, La3, La4 and Sn, a coarser mesh of k-points may change the gradient by up to a quarter, or by 0.04 × 10²¹ V/m² where it is small.", "Where the asymmetry is near 1, Vzz's sign and axis say little."]}, "run_times": {"this_property": ["r²SCAN single point with electric field gradients, 2 runs (11 atoms): 18 s (240 k-points) and 31 s (576 k-points) on 16 vCPUs (AMD EPYC).", "r²SCAN single point (11 atoms, 240 k-points): 24 s on 16 vCPUs (AMD EPYC).", "Together these used 19 vCPU-minutes."]}}